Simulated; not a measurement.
{"formula": "Sc2CoZnC", "space_group": "P4/mmm", "property": "optical response and colour of a metal", "method": {"name": "r²SCAN", "program": "dft", "known_error": "In our tests on 21 metals, its reflectance near 633 nm missed the measured one by 4 percentage points in the median, but by 19 to 28 in copper, TiN and AuAl₂, and in an earlier test by 38 in VN."}, "notes": ["The spectrum is that of independent particles, without local fields or spin–orbit coupling. The free electrons' damping isn't calculated, but taken as 0.1 eV. The transitions between bands are smeared by 0.1 eV, and their lifetimes, which would smooth peaks and dips, are left out.", "A reflectance is a flat surface's at normal incidence, and the colour is that of its mirror reflection in daylight. They and ε are means over polarisations. The film is free-standing and has that mean ε, and the sunlight is AM1.5G. The sphere is far smaller than the wavelength, and a value for a range is a mean over photon energy. The dip is the lowest clear local minimum from 390 to 750 nm, and its place is only rough.", "These are the figures of the magnetic order that is given, and can change much with that order. The plasma energy and colour can be far off if the moments are false.", "The lowest plasmon is taken as the first energy at which ε₁ rises through zero with an ε₂ under 2, or under 5 if that zero is sharp. The strongest peak of energy loss can lie far higher. Over 8 eV ε₁ often grazes zero, so the plasmon can be many eV wide, and another zero could have counted. Its energy hasn't been tested against measurement.", "The remaining notes are on the crystal's structure and ground state.", "r²SCAN puts the magnetic metals Cr, Fe and Co too low in energy beside many of their compounds, so one that has been made can seem unstable, most of all where that element is among its competing phases.", "r²SCAN can give a metal moments that are too large, or that the real one lacks, and can choose the wrong order."], "structure": {"cell": {"a": 4.57, "c": 3.601}, "sites": [["Sc", "2e", 0, 0.5, 0.5], ["Co", "1a", 0, 0, 0], ["Zn", "1c", 0.5, 0.5, 0], ["C", "1b", 0, 0, 0.5]], "relaxed_in": "r²SCAN", "starting_structure": "a calculated one from the Open Quantum Materials Database"}, "values": {"unscreened_plasma_energy_of_free_electrons_eV": 3.26, "least_unscreened_plasma_energy_over_polarisations_eV": 3.1, "polarisation_of_plasmon_and_onset": "none, as they are those of the mean ε", "lowest_plasmon_eV": 14.72, "interband_onset_eV": null, "reflectance_percent": {"450 nm": 51, "550 nm": 45, "633 nm": 41, "650 nm": 42}, "permittivity_at_633_nm": {"ε1": 4.2, "ε2": 12}, "dip_in_reflectance": {"wavelength_nm": 620, "reflectance_percent": 40}, "interband_ε2": {"0.5 eV": 48, "0.75 eV": 32, "1 eV": 22, "1.25 eV": 19, "1.5 eV": 17, "2 eV": 12, "3 eV": 12, "5 eV": 6.7}, "colour_CIELAB": {"L*": 73, "a*": -3, "b*": -7, "C*": 7}, "sunlight_absorbed_by_an_opaque_piece_percent": 49, "daylight_through_a_10_nm_film_percent": 29, "width_of_hyperbolic_range_eV": 0.0, "absorption_of_a_small_sphere_in_water_um2_per_um3": {"400 to 700 nm": 14, "700 to 1350 nm": 7.8}, "mean_interband_ε2_from_800_to_2500_nm": 26}, "ground_state": {"method": "r²SCAN", "program": "dft", "energy_above_hull_meV_per_atom": 51, "magnetic_order": "antiferromagnetic"}, "notes_on_the_results": {"notes": ["The free electrons' plasma energy is 3.26 eV (3.3 across c and 3.1 along c). The mean ε₁ first rises through zero at 1.22 eV, but with an ε₂ of 20 that is too damped to count as a plasmon. The lowest zero that is sharp, or has little loss, is the plasmon at 14.72 eV.", "Up to 8 eV, the mean ε₂ of the transitions between bands has a local peak of 18 at 2.4 eV. It is already over 1 at 0.3 eV, the lowest energy that is looked at, so no onset is given. A clear window, in which it stays under 1 just above the plasmon, is looked for only where the plasmon lies under 5 eV.", "At 633 nm, by axis, ε is 6.8 + 9.9i across c and −1.1 + 15i along c. Depending on the polarisation, it reflects 36% across c and 50% along c, a contrast of 14 points.", "The absorption of a small sphere of it in water has no strong, clear peak between 0.5 and 5 eV, but rises to 65 μm² per μm³ by 5 eV. The sphere's plasmon needs ε₁ near −3.5 and a small ε₂.", "From 2.33 eV to 3.83 eV, ε₁ is negative for one polarisation and positive for another, and that is the widest of several such stretches. But to count as hyperbolic it has to be larger in size than ε₂ in both, and no such range is 0.05 eV wide. Within that stretch it comes nearest at 2.51 eV, where ε is 6.0 + 16i across c and −7.5 + 21i along c."]}, "run_times": {"this_property": ["r²SCAN single point with independent-particle optics (10 atoms, 576 k-points, 134 bands, k·p interpolation between the k-points, spin-polarised): 2.5 min on 4 vCPUs (AMD EPYC)."]}}